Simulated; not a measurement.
{"formula": "Y5Os4Si14", "space_group": "P2_1/c", "property": "relaxed structure and formation energy", "method": {"name": "r²SCAN", "program": "dft", "known_error": "On alloys and other crystals with few anions or none in our tests, it missed measured formation enthalpies by 0.05 eV per atom and volumes by 1.5% on average. Its competing phases and elements may have used any of our builds. Put on one zero, their energies agreed within 0.13 meV per atom in nine of ten, but about one magnetic run in fifty ended in another state."}, "notes": ["A learned potential took the relaxation's first steps, and DFT finished it. No distortion of lower symmetry was looked for, except any that an order of spins or orbitals brings, so the crystal may be unstable against one.", "The values with spin–orbit coupling rest on a further run, with no atom moved. All the others leave it out.", "The hull is built from a list of measured and predicted phases of these elements, in the same method. Most of those were relaxed by a learned potential and then loosely by DFT, which in a few left the potential's cell as it was.", "In our tests the cohesive energies of 22 transition metals missed by 0.4 eV per atom on average, and a compound carries its elements' errors in proportion.", "The states at the Fermi level are averaged over about 0.1 eV.", "A label such as Y1 counts that element's sites, in the structure's order.", "The formation energy is relative to hcp Y (ferromagnetic in r²SCAN, unlike the real metal; the moments lower that metal by about 40 meV per Y atom), hcp Os and diamond Si.", "Our list of phases has no other structure of this formula, so none was compared."], "structure": {"cell": {"a": 12.82, "b": 8.031, "c": 7.931, "beta": 98.49}, "sites": [["Y", "2a", 0, 0, 0], ["Y", "4e", 0.3624, 0.2452, 0.3421], ["Y", "4e", 0.3637, 0.7487, 0.3369], ["Os", "4e", 0.0005, 0.6267, 0.8707], ["Os", "4e", 0.2528, 0.5, 0.5599], ["Si", "4e", 0.0003, 0.6665, 0.1651], ["Si", "4e", 0.1777, 0.0067, 0.7618], ["Si", "4e", 0.1775, 0.2209, 0.5495], ["Si", "4e", 0.1777, 0.5063, 0.8225], ["Si", "4e", 0.178, 0.7205, 0.0366], ["Si", "4e", 0.4398, 0.5004, 0.6061], ["Si", "4e", 0.4491, 0.0002, 0.6145]], "relaxed_in": "r²SCAN", "before_relaxation": {"source": "a calculated one from the Materials Project", "space_group": "P2_1/c", "cell": {"a": 12.828, "b": 8.03, "c": 7.931, "beta": 98.49}, "sites": [["Y", "2a", 0, 0, 0], ["Y", "4e", 0.3623, 0.2452, 0.3421], ["Y", "4e", 0.3635, 0.7487, 0.3372], ["Os", "4e", 0.0005, 0.6268, 0.8704], ["Os", "4e", 0.2528, 0.5001, 0.5602], ["Si", "4e", 0.0005, 0.6666, 0.1651], ["Si", "4e", 0.1777, 0.0068, 0.7621], ["Si", "4e", 0.1776, 0.2206, 0.5499], ["Si", "4e", 0.1778, 0.5063, 0.823], ["Si", "4e", 0.178, 0.7203, 0.0368], ["Si", "4e", 0.4399, 0.5002, 0.6062], ["Si", "4e", 0.4493, 0, 0.6149]]}}, "values": {"formation_energy_eV_per_atom": -0.673, "energy_above_hull_meV_per_atom": 0, "cohesive_energy_eV_per_atom": 5.82, "band_gap_eV": 0.0, "states_at_fermi_level_per_eV_per_atom": 0.32, "unenhanced_sommerfeld_coefficient_mJ_per_K2_per_mol_of_atoms": 0.76, "density_g_per_cm3": 6.57, "volume_Å3_per_atom": 17.56, "magnetic_order": "none", "formation_energy_with_spin_orbit_eV_per_atom": -0.667, "band_gap_with_spin_orbit_eV": 0.0, "states_at_fermi_level_with_spin_orbit_per_eV_per_atom": 0.33, "dimensions_of_bonding": 3, "is_polar": false, "nearest_neighbours_Å": {"Os–Si": 2.33, "Si–Si": 2.39, "Y–Si": 2.97}, "neighbours": {"Y1": "12 Si at 2.97 to 3.18 Å and 6 Os (2 at 3.11, 2 at 3.17 and 2 at 3.21 Å)", "Y2 and Y3": "10 Si at 2.98 to 3.23 Å and 2 Os at 3.14 to 3.16 Å", "Os1": "7 Si at 2.33 to 2.57 Å, 1 Os at 2.89 Å and 2 Y at 3.11 and 3.17 Å", "Os2": "5 Si (1 at 2.37, 2 at 2.42 and 2 at 2.44 Å) and 5 Y at 3.14 to 3.21 Å", "Si1": "3 Os (1 at 2.33, 1 at 2.36 and 1 at 2.37 Å), 4 Si at 2.66 to 2.69 Å and 2 Y at 2.97 and 2.98 Å", "Si2, Si3, Si4 and Si5": "3 Si at 2.41 to 2.69 Å, 2 Os at 2.42 to 2.57 Å and 3 Y at 3.06 to 3.18 Å [2 more Si at 3.15 to 3.17 Å]", "Si6": "1 Os at 2.37 Å, 2 Si at 2.45 Å and 6 Y at 2.98 to 3.23 Å", "Si7": "2 Si at 2.39 and 2.45 Å (112° apart) and 6 Y at 2.98 to 3.11 Å"}, "shortest_distances_of_other_pairs_Å": {"Y–Y": 3.97}, "lowest_mixture_of_other_formulas": [{"formula": "Y3Si5", "space_group": "P-62c", "share_of_atoms": 0.455, "formation_energy_eV_per_atom": -0.725, "structure_is_from": "our own calculations"}, {"formula": "OsSi2", "space_group": "Cmce", "share_of_atoms": 0.311, "formation_energy_eV_per_atom": -0.479, "structure_is_from": "the Materials Project"}, {"formula": "Y2Os3Si5", "space_group": "P4/mnc", "share_of_atoms": 0.234, "formation_energy_eV_per_atom": -0.781, "structure_is_by_analogy": true}], "energy_above_that_mixture_meV_per_atom": -12}, "notes_on_the_results": {"notes": ["The relaxed crystal is itself among the listed phases, one from the Materials Project, and the Materials Project or the COD lists a sample in its space group.", "No lower state came from starting with parallel spins."]}, "run_times": {"relaxation_and_ground_state": ["The learned potential PET-MAD, first guess at the structure, which DFT may not use (46 atoms): 14 s on 4 vCPUs (AMD EPYC).", "r²SCAN single point, 5 runs (46 atoms): from 14 s (48 k-points, light settings) to 28 s (108 k-points) on 16 vCPUs (AMD EPYC), summing to 1.7 min.", "r²SCAN relaxation (46 atoms, 60 k-points, 6 steps): 41 s on 16 vCPUs (AMD EPYC).", "r²SCAN single point with band energies (46 atoms, 60 k-points, bands at 120 k-points): 77 s on 16 vCPUs (AMD EPYC).", "r²SCAN single point with density of states (46 atoms, 24 k-points, 192-point k-mesh for the density of states): 34 s on 16 vCPUs (AMD EPYC).", "r²SCAN+SOC single point with density of states (46 atoms, 24 k-points, 192-point k-mesh for the density of states): 1.9 min on 16 vCPUs (AMD EPYC).", "Together these used 99 vCPU-minutes."]}}